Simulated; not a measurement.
{"formula": "MgCo6As4", "space_group": "P-6m2", "property": "Bader charges", "method": {"name": "r²SCAN, with Bader's analysis of the density", "program": "our DFT code", "known_error": "In our tests on over 100 crystals, our DFT code's and VASP's mean charges of an element differed by 0.01 e in the median, and by about 0.3 e at most, in perchlorates, where our DFT code's match a calculation with all the electrons."}, "notes": ["Sites are numbered by element in the order of the structure's list, and are given only where an element's atoms differ by 0.05 e or more.", "A Bader charge is not an oxidation state: in a salt it's usually smaller, and in an alloy it also counts how the atoms share the space.", "Our own script averages the atoms' charges, and gives any maximum of the density on a bond between two like atoms of a non-metal or metalloid to those atoms.", "Electrons between the atoms, as in an electride, count as an atom's unless the density has a maximum there.", "The remaining notes are on the crystal's structure and ground state.", "r²SCAN puts the magnetic metals Cr, Fe and Co too low in energy beside many of their compounds, so one that has been made can seem unstable, most of all where that element is among its competing phases.", "r²SCAN can give a metal moments that are too large, or that the real one lacks, and can choose the wrong order."], "structure": {"cell": {"a": 6.817, "c": 3.51}, "sites": [["Mg", "1a", 0, 0, 0], ["Co", "3j", 0.5359, 0.4641, 0], ["Co", "3k", 0.2016, 0.7984, 0.5], ["As", "1c", "1/3", "2/3", 0], ["As", "3k", 0.8176, 0.1824, 0.5]], "relaxed_in": "r²SCAN", "starting_structure": "a calculated one, made by putting other elements into a structure from the Materials Project or the Crystallography Open Database and relaxing it with the learned potential PET-OMat"}, "values": {"mean_charges_e": {"Mg": 1.67, "Co": 0.11, "As": -0.58}, "charges_of_unlike_sites_e": {"Co1": 0.23, "Co2": -0.01, "As1": -0.43, "As2": -0.63}, "mean_basin_volumes_Å3": {"Mg": 5.7, "Co": 11.4, "As": 16.9}}, "ground_state": {"method": "r²SCAN", "program": "our DFT code", "energy_above_hull_meV_per_atom": 67, "magnetic_order": "antiferromagnetic"}, "run_times": {"this_property": ["Our DFT code, r²SCAN single point with Bader charges (22 atoms, 448 k-points, spin-polarised): 3.2 min on 16 vCPUs (AMD EPYC)."]}}